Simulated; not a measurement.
{"formula": "Co3NiP4", "space_group": "Pm", "property": "magnetic ground state among collinear orders", "method": {"name": "r²SCAN", "program": "dft", "known_error": "On metals of V to Ni other than oxides and halides in our tests, it told rightly whether a magnet has a net moment or is an antiferromagnet in 82 of 96, made strong magnets' net moments 14% too large on average, and gave moments to 13 of 22 that have no magnetic order. Its competing phases and elements may have used any of our builds. Put on one zero, their energies agreed within 0.13 meV per atom in nine of ten, but about one magnetic run in fifty ended in another state."}, "notes": ["The moments are spins alone, and a site's is that within a sphere whose radius is about 0.4 of its atom's shortest bond.", "A label such as Co1 counts that element's sites, in the structure's order.", "r²SCAN puts the magnetic metals Cr, Fe and Co too low in energy beside many of their compounds, so one that has been made can seem unstable, most of all where that element is among its competing phases.", "Plain r²SCAN's moments in the antiferromagnetic metals that we tested were about right where the measured ones are large, but 1 to 2 μB too high where those are about 2 μB or less. Plain r²SCAN also gives moments, small or large, to many metals that have no magnetic order."], "caution": "Some of these results are doubtful; see the notes after them.", "structure": {"cell": {"a": 5.041, "b": 3.272, "c": 5.57, "beta": 90.23}, "sites": [["Co", "1a", 0, 0, 0], ["Co", "1a", 0.4968, 0, 0.9018], ["Co", "1b", 0.0022, 0.5, 0.4002], ["Ni", "1b", 0.4977, 0.5, 0.4999], ["P", "1a", 0.1868, 0, 0.6211], ["P", "1a", 0.6982, 0, 0.278], ["P", "1b", 0.3037, 0.5, 0.1162], ["P", "1b", 0.8074, 0.5, 0.7832]], "relaxed_in": "r²SCAN", "starting_structure": "a guess, made by putting other elements into another crystal's structure, and relaxing or resizing it with learned potentials"}, "values": {"magnetic_order": "antiferromagnetic", "kind_of_order_is_decided_in_this_method": false, "net_moment_μB_per_formula_unit": 0.0, "site_moments_μB": {"Co1": [0.22, -0.22], "Co2": [0.35, -0.35]}, "list_of_orders": [{"order": "the ground state's order (spins opposed in all of the Co1–Co1 pairs at 3.27 Å and all at 5.57 Å)", "energy_meV_per_magnetic_atom": -1.3}, {"order": "parallel spins", "energy_meV_per_magnetic_atom": 0}, {"order": "spins opposed in all of the Co1–Co1 pairs at 3.27 Å and none at 5.57 Å (0.2 μB on Co)", "energy_meV_per_magnetic_atom": 0.9}, {"order": "no moments", "energy_meV_per_magnetic_atom": 1.6}]}, "ground_state": {"method": "r²SCAN", "program": "dft", "energy_above_hull_meV_per_atom": 51}, "notes_on_the_results": {"notes": ["By their coarse meshes of k-points, the list's energies can be several meV off.", "The magnetic order is undecided, since the lowest states are too close to rank with confidence. One of them has a net moment of 0.5 μB per formula unit, and the values are for another. Spins are parallel out to 2.59 Å, and opposed in all of the Co1–Co1 pairs at 3.27 Å and in all of the Co2–Co2 pairs at 3.27 Å. The spins form alternating (011) layers, 2.8 Å apart. DFT often gives a metal weak moments that the real one lacks, so this one's may not be real.", "This is the lowest state found from 17 collinear starts. The list's distances and energies, per magnetic atom, are from rougher runs with fewer k-points, on the structure relaxed from parallel spins. With the two compared states relaxed and with the full k-points, this state lies 0.5 meV per magnetic atom below parallel spins. The atoms that count as magnetic here are 2/3 of the Co."]}}